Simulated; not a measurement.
{"formula": "In2Nb3Cl9", "space_group": "C2/m", "property": "orbital make-up of the electronic states", "method": {"name": "r²SCAN, with Löwdin's projections of the states", "program": "our DFT code", "known_error": "In our tests on 61 crystals, our DFT code and VASP agreed within 0.05 eV on a centre and 1 point on a share nine times in ten, but another choice of orbitals often changes a share by 10 to 60% of itself, and typically moves a centre by 0.1 eV, or by 0.3 for an early metal's d and 0.7 for a metal's p."}, "notes": ["Our DFT code projects the states on free atoms' orbitals, made orthogonal by Löwdin's method, and our own script averages over energy, so counts and shares are approximate.", "A shell's centre is the mean energy of the middle 80% of its filled states, over all its element's atoms, and its marks are the means around their 10% and 90% points. Its count includes its share of the bonds, so a formally empty shell has one too.", "Energies are from the valence-band top, and states are counted down to −17 eV. A shell may have gaps between its marks, so its centre is a mean and needn't be a level. Weight in a distant band can pull a mark far out, and the centre too.", "The shares of the highest filled and the lowest empty state are means over any states that are degenerate with them. Those within 0.3 eV can differ, since a flatter band nearby can outweigh that state.", "The rest of the states lies in shells that aren't named, such as most elements' outer s, or in no orbital, as between the atoms. Most metals' empty p shells aren't projected on, so their neighbours' counts and shares take in part of that weight.", "These states are calculated without spin–orbit coupling, which would split In 5p."], "values": {"filled_shells": {"In 5s": {"electrons_per_atom": 1.9, "centre_eV": -3.18, "lower_mark_eV": -6.0, "upper_mark_eV": -1.4}, "In 5p": {"electrons_per_atom": 0.7, "centre_eV": null, "lower_mark_eV": null, "upper_mark_eV": -1.5}, "Nb 4d": {"electrons_per_atom": 3.8, "centre_eV": -3.18, "lower_mark_eV": -7.0, "upper_mark_eV": -0.9}, "Cl 3p": {"electrons_per_atom": 5.3, "centre_eV": -4.49, "lower_mark_eV": -6.1, "upper_mark_eV": -2.7}}, "shares_within_0.3_eV_of_the_valence_band_top_percent": {"Nb 4d": 60, "Cl 3p": 32, "In 5p": 2, "In 5s": 1, "the rest": 4}, "shares_within_0.3_eV_of_the_conduction_band_bottom_percent": {"Nb 4d": 80, "Cl 3p": 15, "In 5p": 2, "the rest": 3}, "shares_of_the_highest_filled_state_percent": {"Nb 4d": 59, "Cl 3p": 34, "In 5s": 3, "the rest": 3}, "shares_of_the_lowest_empty_state_percent": {"Nb 4d": 76, "Cl 3p": 15, "In 5p": 5, "the rest": 4}}, "structure": {"cell": {"a": 11.294, "b": 15.105, "c": 9.608, "beta": 116.26}, "sites": [["In", "8j", 0.1059, 0.1488, 0.3429], ["Nb", "4i", 0.3959, 0, 0.1322], ["Nb", "8j", 0.1239, 0.4038, 0.1416], ["Cl", "4g", 0, 0.2718, 0], ["Cl", "4i", 0.2031, 0, 0.6658], ["Cl", "4i", 0.264, 0, 0.2973], ["Cl", "8j", 0.025, 0.3859, 0.3223], ["Cl", "8j", 0.2178, 0.2198, 0.6747], ["Cl", "8j", 0.2324, 0.1145, 0.988]], "relaxed_in": "r²SCAN", "starting_structure": "a calculated one from the Materials Cloud three-dimensional crystals database, as copied in the data set Massive Atomic Diversity"}, "ground_state": {"method": "r²SCAN", "program": "our DFT code", "energy_above_hull_meV_per_atom": 0, "magnetic_order": "none"}, "notes_on_the_results": {"notes": ["Part of In 5p lies far down, among the s bands, which pull its lower mark down to −16.0 eV, and can pull its centre too, which comes out at −5.41 eV, so neither is given as a value.", "The remaining notes are on the crystal's structure and ground state.", "At its size, the gap in r²SCAN is typically 20 to 40% too narrow, by our tests, and can be under half the real one."]}, "run_times": {"this_property": ["Our DFT code, r²SCAN single point with density of states (28 atoms, 3×3×3 k-mesh, 7×7×7 k-mesh for the density of states): 90 s on 16 vCPUs (AMD EPYC)."]}}